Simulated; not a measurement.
{"formula": "La3Ge3Si", "space_group": "Imm2", "property": "plasma frequency and Fermi velocity", "method": {"name": "r²SCAN", "program": "The DFT code and BoltzTraP2 26.3.1", "known_error": "In our tests on 28 metals, its plasma frequencies missed the measured ones by 13% in the median and were mostly too high, most of all in the magnets Fe and FeSn, at 1.7 and 2.6 times the measured."}, "notes": ["BoltzTraP2 interpolated the bands from 3916 irreducible k-points. The sums over the Fermi surface are at 300 K, without spin–orbit coupling. The plasma frequency is Drude's, unscreened. All electrons are taken to have one mean free path λ, which isn't calculated. Correlations that make electrons heavier are left out."], "values": {"plasma_frequency_eV": 2.77, "rms_fermi_velocity_1e5_m_per_s": 3.92, "resistivity_times_mean_free_path_1e-16_ohm_m2": 28.0, "lowest_plasma_frequency_eV": 2.1, "highest_plasma_frequency_eV": 3.66, "resistivity_times_mean_free_path_along_best_axis_1e-16_ohm_m2": 15.7, "resistivity_times_mean_free_path_along_worst_axis_1e-16_ohm_m2": 47.6}, "structure": {"cell": {"a": 4.104, "b": 4.623, "c": 18.581}, "sites": [["La", "2a", 0, 0, 0], ["La", "2a", 0, 0, 0.36], ["La", "2b", 0, 0.5, 0.6783], ["Ge", "2a", 0, 0, 0.5335], ["Ge", "2a", 0, 0, 0.8303], ["Ge", "2b", 0, 0.5, 0.2435], ["Si", "2b", 0, 0.5, 0.1131]], "relaxed_in": "r²SCAN", "starting_structure": "a calculated one from the Alexandria database"}, "ground_state": {"method": "r²SCAN", "program": "dft", "energy_above_hull_meV_per_atom": 36, "magnetic_order": "none"}, "notes_on_the_results": {"notes": ["The plasma frequency is 3.66 eV along a, 2.27 along c and 2.10 along b, with a root mean square of 2.77. On their own k-mesh, these sums have 0.48 states per eV and atom at the Fermi level.", "The resistivity times λ is 15.7 × 10⁻¹⁶ Ω m² along a, 45.2 along b and 47.6 along c, with a harmonic mean of 28.0."]}, "run_times": {"this_property": ["r²SCAN single point with band energies (7 atoms, 320 k-points, bands at 93 k-points): 55 s on 4 vCPUs (Intel Xeon).", "r²SCAN single point with band energies, 9 runs (7 atoms, 320 k-points): from 13 s (bands at 214 k-points) to 88 s (bands at 1,958 k-points) on 16 vCPUs, summing to 6.4 min.", "BoltzTraP2, band interpolation and Boltzmann transport, 4 runs (7 atoms, 4 bands): from 3 s (214 irreducible k-points) to 10 s (1,449 irreducible k-points) on 4 vCPUs (Intel Xeon), summing to 20 s.", "BoltzTraP2, band interpolation and Boltzmann transport (7 atoms, 4 bands, 3,916 irreducible k-points): 58 s on 32 vCPUs (AMD EPYC).", "Together these used 2.3 vCPU-hours."]}}